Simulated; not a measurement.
{"formula": "Pb5S2I6", "space_group": "C2/m", "property": "relaxed structure and ground state", "method": {"name": "r²SCAN", "program": "VASP 6.6.1", "in_general": "The crystal is relaxed with density functional theory in VASP, a plane-wave PAW code, using r²SCAN, a meta-GGA functional, with spin. DFT starts from a learned potential's guess (PET-MAD or PET-OMat) where that lies near the starting structure, and from the starting structure too where the guess goes far. A few collinear magnetic orders are tried wherever a moment survives, and the relaxation keeps the starting symmetry unless such an order lowers it. All this is at 0 K, for perfectly ordered crystals, without zero-point energy, spin–orbit coupling, a Hubbard U or long-range dispersion forces. VASP gives the energies, forces and stresses, and our own optimiser moves the atoms and the cell, with the stress corrected for the finite cutoff.", "caveats": ["Spin–orbit coupling, which is left out, may narrow this gap. In our tests on 186 insulators with lead, pooled over methods from PBE and r²SCAN to hybrids and G₀W₀, it took 0.3 eV off the gap in the median, and up to 1.4."]}, "structure": {"cell": {"a": 14.744, "b": 4.488, "c": 14.881, "beta": 98.48}, "sites": [["Pb", "2a", 0, 0, 0], ["Pb", "4i", 0.1301, 0, 0.464], ["Pb", "4i", 0.2155, 0, 0.7567], ["S", "4i", 0.2808, 0, 0.5947], ["I", "4i", 0.125, 0, 0.2009], ["I", "4i", 0.3689, 0, 0.0677], ["I", "4i", 0.4254, 0, 0.3592]], "relaxed_in": "r²SCAN", "starting_structure": "a measured one from the Crystallography Open Database", "before_relaxation": {"space_group": "C2/m", "cell": {"a": 14.338, "b": 4.437, "c": 14.552, "beta": 98.04}, "sites": [["Pb", "2a", 0, 0, 0], ["Pb", "4i", 0.1266, 0, 0.4633], ["Pb", "4i", 0.2164, 0, 0.7606], ["S", "4i", 0.2803, 0, 0.5943], ["I", "4i", 0.1185, 0, 0.2043], ["I", "4i", 0.3637, 0, 0.064], ["I", "4i", 0.4266, 0, 0.3565]]}}, "values": {"volume_Å3_per_atom": 37.46, "density_g_per_cm3": 6.35, "formation_energy_eV_per_atom": -0.732, "cohesive_energy_eV_per_atom": 2.84, "band_gap_eV": 2.17, "least_direct_gap_eV": 2.17, "magnetic_order": "none"}, "measured": ["Measured at an unlisted temperature: a = 14.338 Å, b = 4.437 Å, c = 14.552 Å and β = 98.04° (Zeitschrift für Naturforschung B 25, 223, 1970; COD 7222854). The relaxed volume is 6.2% larger. In the measured cell, the relaxed fractional coordinates put every atom within 0.12 Å of its measured place."], "notes_on_the_results": {"notes": ["Relaxed Pb₅S₂I₆: space group C2/m, 13 atoms in the primitive cell, 37.46 Å³ per atom, 6.35 g/cm³", "Neighbours: Pb1 has 6 I (4 at 3.22 and 2 at 3.27 Å) [PbI₆ octahedron]. Pb2 has 3 S (1 at 2.73 and 2 at 2.80 Å) and 5 I (2 at 3.64 and 3 at 3.90 Å). Pb3 has 1 S at 2.72 Å and 6 I (2 at 3.24, 2 at 3.36 and 2 at 3.79 Å). S has 4 Pb (1 at 2.72, 1 at 2.73 and 2 at 2.80 Å). I1 has 3 Pb (2 at 3.24 and 1 at 3.27 Å). I2 has 4 Pb (2 at 3.22 and 2 at 3.79 Å, the nearest two 88° apart). I3 has 6 Pb (2 at 3.36, 2 at 3.64 and 2 at 3.90 Å).", "The strongest bonds, judged by their lengths, form layers, and the shortest contact between those is Pb–I at 3.79 Å.", "Formation energy: −0.732 eV per atom, from fcc Pb (space group Fm-3m), orthorhombic S₈ (space group Fddd) and solid I₂ (space group Cmce).", "Magnetism: no moments survive from a start with parallel spins.", "Band gap (r²SCAN): 2.17 eV, direct, at the zone-boundary point k = (1, 0, 0). Spin–orbit coupling, which is left out, may narrow this gap. In our tests on 186 insulators with lead, pooled over methods from PBE and r²SCAN to hybrids and G₀W₀, it took 0.3 eV off the gap in the median, and up to 1.4. Here k is in the reciprocal axes of the conventional cell."]}, "run_times": {"this_calculation": ["VASP, r²SCAN single point (13 atoms, 15 k-points, spin-polarised, light settings): 3.7 min on 4 vCPUs (AMD EPYC).", "The learned potential PET-OMat, finite-difference Hessian to precondition DFT's relaxation, 2 runs (13 atoms): 9 to 10 s each on 4 vCPUs (AMD EPYC).", "VASP, r²SCAN relaxation, 2 runs (13 atoms): 4.9 min (15 k-points, 4 steps) and 17 min (48 k-points, 3 steps) on 16 vCPUs (AMD EPYC).", "VASP, r²SCAN single point with band energies (13 atoms, 25 k-points, bands at 73 k-points): 4.2 min on 16 vCPUs (Intel Xeon).", "Together these used 7.1 vCPU-hours."]}}